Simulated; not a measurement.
{"case": "Sn in place of Si at the interface of TiSi(001) on Si(111)", "method": "The results below are calculated by density functional theory, and not measured. Each follows the name of its functional. The learned potential PET-MAD relaxed 179 starting structures. From its lowest, r²SCAN in our DFT code (PAW, 500 eV, Gaussian smearing of 0.1 eV) relaxed 11 to 0.02 eV/Å on a shifted 3×3 k-mesh, and gave the listed sites' values on 6×6. The slab has a dipole correction. Its two ends are held, at the distance that PET-MAD's relaxation or else the clean cell gave, unless r²SCAN's stress across it was over 0.3 GPa and so reset that. HSE06, also in our DFT code, ran on the whole cell at r²SCAN's structures. Its value is its difference from r²SCAN on 4×4, added to r²SCAN's. Taking that on 3×3 instead moves the energies and shifts that are given by up to 0.01 eV. For 4 of HSE06's sites our DFT code warned that a state with a gap or unpaired electrons might lie lower, which wasn't pursued. Band edges are the bulk crystal's in the same functional, placed in the cell by the potential at its atoms. For the lower density, only each region's lowest site, and any undistorted rival of a distorted one, were relaxed again by r²SCAN in a wider cell, with spin where they had it and values on 3×3. The meshes leave a change of under about 0.03 eV between the densities unresolved. A site has spin only where a moment is given. Nothing has spin–orbit coupling.", "check_against_measurements": "This method failed its check against measurements: r²SCAN missed 14 segregation and partition energies at silicides and germanides by 0.46 eV (root mean square), against 0.28 eV for guessing zero, though nearly all of those rest on one study each and about half weren't at equilibrium. Its shifts at the lowest site missed 22 measured changes in the effective barrier, mostly at unknown densities of dopant, by 0.26 eV, against 0.29 eV for guessing no change, and had the right sign for only 11 of the 15 that were 0.1 eV or more. No measurement tested the segregation energy from the semiconductor's interior, which site is lowest, the barriers themselves, or any value in HSE06 or at the lower density.", "numerical_checks": "In 24 cases at contacts, r²SCAN single points in VASP came within 0.08 eV of our DFT code's for one segregation energy each and any shift, and a finer k-mesh moved those by up to 0.04 eV. A longer search found no lower site for that energy but for a form of Se in Si that only a dense sheet can take. A slab thinner by a fifth moved four dopants' energies at one contact by up to 0.07 eV from the semiconductor's interior and 0.13 eV from the metal's.", "limits": "This is one ordered interface at 0 K, with one dopant atom in each cell. It has no steps, dislocations, vacancies, clusters or second phases, which can dominate a real sample, and nothing tests whether so much of the dopant would dissolve.", "interface": "Calculated figures here are r²SCAN's, unless another method is named. TiSi (FeB type, space group Pnma, with a = 6.51, b = 3.63 and c = 4.99 Å before straining) is laid with its (001) face on Si(111), and its [0 1 0] direction along the semiconductor's [1 0 −1]. The semiconductor has r²SCAN's own lattice, and the contact is strained to fit it, by +6.0% along that direction and +2.5% across it. That leaves it under a mean tension of 7.7 GPa, which a relaxed film lacks. That stress lowers a dopant's energy inside the contact by about 0.24 eV for each 5 Å³ that it adds, and does the opposite for one that shrinks the crystal. This orientation was picked because it fits a small cell, and needn't be the one in which a real film grows. The Si ends in a plane of 4 Si. The next plane has 2 Ti and 2 Si, and the one over it 2 Ti and 2 Si. The bonds from the semiconductor to the contact, up to 1.2 times the sum of the covalent radii, are 10 Si–Ti of 2.65 to 2.97 Å and 2 Si–Si of 2.34 Å. The slab has 29 Å of the semiconductor under 16 Å of the contact. The contact's far face is held on the strained crystal's sites, and is bare. Hydrogen closes every bond of the semiconductor's far face. The learned potential PET-MAD searched over where each crystal ends and how the two lie, with single atoms of Ti and Si added or removed, and r²SCAN relaxed 4 of its lowest structures. The lowest of those was taken. Short anneals with that potential then found no lower arrangement of the same atoms. The search may have missed a lower structure, and kept only abrupt ones, so any mixing or further reaction of the two crystals is left out. The structure wasn't compared with a measured one.", "definitions": "The segregation energy is that of the cell with Sn on the lowest site found at the interface, less that with it on the lowest found in one side's interior, both in place of Si. It is negative where the dopant prefers the interface, which reaches from about 4.4 Å under the boundary to 3.8 Å over it. The boundary is the height at which Si, below, meets TiSi. The energies in sites count from that lowest site at the interface. Every cell is neutral and has one dopant, so in an interior too the dopants form a sheet. Its carriers can pass to the other side, 1 to 2 nm away, so that reference isn't a bulk crystal's at a set Fermi level. The shift is the doped cell's barrier for electrons less the clean cell's, from the electrostatic potential at the deep atoms of each side, so that it includes any band bending in the first 1 to 2 nm. The barrier for holes changes by as much the other way. A barrier lies between the Fermi level and a band edge of bulk Si, and is negative where the Fermi level is in that band. Sn was also tried in place of Ti or as an interstitial, with DFT only where the potential put that near the lowest. Sites that replace different atoms are compared at the chemical potentials that the crystals Si and TiSi set.", "warnings": ["In r²SCAN the fit leaves TiSi under a mean tension of 7.7 GPa, which can move a misfitting dopant's energy there by tenths of an eV from a relaxed film's."], "dopant_density_in_1e14_per_cm2": 1.95, "segregation_energy_eV": {"from the interior of Si": {"r2SCAN": -0.48, "HSE06": -0.46}, "from the interior of TiSi": {"r2SCAN": -1.06, "HSE06": -1.08}}, "electron_barrier_shift_eV": {"r2SCAN": -0.05, "HSE06": -0.05}, "lowest_site_at_the_interface": {"relaxed_in": "r2SCAN", "place": "the first atomic layer of Si", "sort": "in place of Si", "height_over_the_boundary_A": -0.7, "neighbours": "3 Si at 2.55 to 2.61 Å and 2 Ti at 2.82 to 3.04 Å", "replaces_atom": 76}, "partition_energy_eV": {"inside TiSi less inside Si": {"r2SCAN": 0.59, "HSE06": 0.62}}, "barriers_eV": {"r2SCAN": {"clean": {"for electrons": 0.24, "for holes": 0.53}, "doped": {"for electrons": 0.19, "for holes": 0.58}}, "HSE06": {"clean": {"for electrons": 0.35, "for holes": 0.8}, "doped": {"for electrons": 0.3, "for holes": 0.85}}}, "at_a_lower_density_in_r2SCAN": {"dopant_density_in_1e14_per_cm2": 0.49, "segregation_energy_eV": {"from the interior of Si": -0.46, "from the interior of TiSi": -1.16}, "electron_barrier_shift_eV": -0.01, "neighbours_at_the_interface": "3 Si at 2.57 to 2.64 Å and 2 Ti at 2.82 to 3.05 Å"}, "sites": [{"relaxed_in": "r2SCAN", "place": "the interior of Si", "sort": "in place of Si", "height_over_the_boundary_A": -14.4, "neighbours": "4 Si at 2.50 to 2.54 Å", "replaces_atom": 36, "counts_as_the_interface": false, "energy_eV": {"r2SCAN": 0.48, "HSE06": 0.46}}, {"relaxed_in": "r2SCAN", "place": "the sixth atomic layer of Si", "sort": "in place of Si", "height_over_the_boundary_A": -8.1, "neighbours": "4 Si at 2.50 to 2.54 Å", "replaces_atom": 40, "counts_as_the_interface": false, "energy_eV": {"r2SCAN": 0.46}}, {"relaxed_in": "r2SCAN", "place": "the third atomic layer of Si", "sort": "in place of Si", "height_over_the_boundary_A": -4.2, "neighbours": "4 Si at 2.50 to 2.54 Å", "replaces_atom": 70, "counts_as_the_interface": true, "energy_eV": {"r2SCAN": 0.41, "HSE06": 0.39}, "electron_barrier_shift_eV": {"r2SCAN": -0.05, "HSE06": -0.05}}, {"relaxed_in": "r2SCAN", "place": "the second atomic layer of Si", "sort": "in place of Si", "height_over_the_boundary_A": -1.9, "neighbours": "4 Si at 2.53 to 2.61 Å and 1 Ti at 2.83 Å", "replaces_atom": 71, "counts_as_the_interface": true, "energy_eV": {"r2SCAN": 0.32}, "electron_barrier_shift_eV": {"r2SCAN": -0.09}}, {"relaxed_in": "r2SCAN", "place": "the second atomic layer of Si", "sort": "in place of Si", "height_over_the_boundary_A": -1.9, "neighbours": "4 Si at 2.53 to 2.58 Å", "replaces_atom": 75, "counts_as_the_interface": true, "energy_eV": {"r2SCAN": 0.29}, "electron_barrier_shift_eV": {"r2SCAN": -0.05}}, {"relaxed_in": "r2SCAN", "place": "the first atomic layer of Si", "sort": "in place of Si", "height_over_the_boundary_A": -0.7, "neighbours": "3 Si at 2.55 to 2.61 Å and 2 Ti at 2.82 to 3.04 Å", "replaces_atom": 76, "counts_as_the_interface": true, "energy_eV": {"r2SCAN": 0.0, "HSE06": 0.0}, "electron_barrier_shift_eV": {"r2SCAN": -0.05, "HSE06": -0.05}}, {"relaxed_in": "r2SCAN", "place": "the interior of TiSi", "sort": "in place of Si", "height_over_the_boundary_A": 9.1, "neighbours": "2 Si at 2.64 Å and 7 Ti at 2.66 to 2.92 Å", "replaces_atom": 110, "counts_as_the_interface": false, "energy_eV": {"r2SCAN": 1.06, "HSE06": 1.08}}], "change_in_an_electrons_potential_energy": {"about": "In r²SCAN, with the dopant on that lowest site: the median over the other atoms in slices of 4 Å, against the deep atoms of Si.", "height_over_the_boundary_A": [-30, -27, -22, -18, -14, -10, -5, -1, 2, 6, 10, 14, 17], "eV": [0.0, 0.0, 0.0, 0.0, 0.0, 0.0, -0.02, 0.07, 0.03, 0.05, 0.05, 0.05, 0.05]}, "structures": {"about": "Cartesian positions in Å, both relaxed in r²SCAN. The doped one has the lowest site at the interface, and began from PET-MAD's relaxed structure. Atoms count from 1.", "cell": [[7.6993, 0.0, 0.0], [-3.8496, 6.6678, 0.0], [0.0, 0.0, 61.125]], "boundary_z": 38.04, "held_atoms": [1, 2, 8, 9, 15, 16, 22, 23, 29, 30, 31, 32, 119, 120, 121, 122, 137, 138, 139, 140], "clean": ["Si -1.911 3.332 7.995", "Si 0.014 4.444 8.755", "Si 0.013 4.444 11.110", "Si 1.937 5.555 11.896", "Si 1.936 5.555 14.253", "Si -3.839 6.666 15.039", "Si -3.840 6.666 17.397", "Si -3.835 6.666 7.995", "Si 1.939 1.110 8.755", "Si 1.938 1.110 11.110", "Si 3.862 2.221 11.897", "Si 3.861 2.221 14.253", "Si -1.914 3.333 15.040", "Si -1.915 3.333 17.397", "Si 1.939 3.333 7.995", "Si 3.864 4.444 8.755", "Si 3.862 4.443 11.110", "Si -1.913 5.555 11.896", "Si -1.914 5.555 14.253", "Si 0.011 6.666 15.040", "Si 0.010 6.666 17.397", "Si 0.014 6.666 7.995", "Si 5.788 1.110 8.754", "Si 5.787 1.110 11.109", "Si 0.012 2.221 11.896", "Si 0.011 2.221 14.253", "Si 1.935 3.333 15.039", "Si 1.934 3.333 17.397", "H -1.911 3.333 6.500", "H -3.835 6.666 6.500", "H 1.939 3.333 6.500", "H 0.014 6.666 6.500", "Si 1.934 1.110 18.183", "Si 1.933 1.110 20.540", "Si 3.857 2.221 21.327", "Si 3.856 2.220 23.685", "Si -1.919 3.334 24.468", "Si -1.919 3.334 26.824", "Si 0.005 4.440 27.617", "Si 0.004 4.436 29.976", "Si 1.928 5.563 30.738", "Si 0.009 4.444 18.184", "Si 0.008 4.444 20.542", "Si 1.932 5.556 21.327", "Si 1.931 5.556 23.684", "Si -3.844 6.666 24.474", "Si -3.844 6.665 26.832", "Si 1.929 1.114 27.612", "Si 1.929 1.118 29.968", "Si 3.854 2.213 30.777", "Si 5.783 1.110 18.183", "Si 5.782 1.110 20.540", "Si 0.007 2.221 21.327", "Si 0.006 2.220 23.685", "Si 1.931 3.334 24.468", "Si 1.930 3.334 26.824", "Si 3.854 4.440 27.617", "Si 3.854 4.436 29.976", "Si -1.921 5.563 30.738", "Si 3.859 4.444 18.184", "Si 3.858 4.444 20.541", "Si -1.917 5.556 21.327", "Si -1.918 5.556 23.684", "Si 0.006 6.666 24.474", "Si 0.005 6.665 26.832", "Si 5.779 1.114 27.612", "Si 5.779 1.118 29.968", "Si 0.004 2.213 30.777", "Si 1.928 5.552 33.089", "Si 3.853 6.650 33.889", "Si 3.854 6.508 36.248", "Si 1.929 1.112 36.905", "Si 3.853 2.230 33.144", "Si -1.921 3.356 33.908", "Si -1.919 3.413 36.254", "Si 0.005 4.318 37.330", "Si -1.921 5.552 33.089", "Si 0.003 6.650 33.889", "Si 0.005 6.508 36.248", "Si 5.778 1.112 36.905", "Si 0.004 2.230 33.144", "Si 1.928 3.356 33.908", "Si 1.931 3.412 36.254", "Si 3.854 4.318 37.329", "Ti 3.850 0.191 38.874", "Ti 1.938 0.978 41.368", "Ti 1.942 4.368 42.406", "Ti 3.853 3.527 39.925", "Si 0.012 5.848 41.343", "Si 1.928 2.022 39.066", "Si 1.931 5.351 39.881", "Si 3.861 2.545 42.335", "Ti 3.857 0.167 43.737", "Si 1.935 2.013 43.801", "Ti 0.000 0.191 38.874", "Ti 5.788 0.978 41.368", "Ti -1.908 4.368 42.406", "Ti 0.004 3.527 39.925", "Si 3.862 5.848 41.343", "Si 5.778 2.022 39.066", "Si -1.918 5.351 39.881", "Si 0.011 2.545 42.335", "Ti 0.007 0.167 43.737", "Si 5.784 2.013 43.801", "Ti 1.942 1.039 46.177", "Ti 1.941 4.378 47.307", "Ti 3.857 3.505 44.856", "Si 0.013 5.871 46.235", "Si 1.935 5.334 44.803", "Si 3.862 2.540 47.241", "Ti 3.855 0.166 48.613", "Ti 1.939 1.039 51.080", "Ti 1.932 4.351 52.161", "Ti 3.854 3.508 49.744", "Si 0.008 5.880 51.119", "Si 1.933 2.002 48.684", "Si 1.932 5.345 49.681", "Si 3.856 2.541 52.131", "Ti 3.848 0.161 53.492", "Ti 3.848 3.495 54.625", "Si 1.923 2.001 53.554", "Si 1.923 5.335 54.562", "Ti 5.791 1.040 46.176", "Ti -1.909 4.378 47.307", "Ti 0.008 3.505 44.856", "Si 3.863 5.871 46.235", "Si -1.915 5.334 44.803", "Si 0.012 2.540 47.241", "Ti 0.005 0.166 48.613", "Ti 5.789 1.039 51.080", "Ti -1.917 4.351 52.161", "Ti 0.005 3.508 49.744", "Si 3.858 5.880 51.119", "Si 5.782 2.002 48.684", "Si -1.917 5.345 49.681", "Si 0.007 2.541 52.131", "Ti -0.002 0.161 53.492", "Ti -0.002 3.495 54.625", "Si 5.773 2.001 53.554", "Si -1.926 5.335 54.562"], "doped": ["Si -1.911 3.332 7.886", "Si 0.014 4.444 8.645", "Si 0.014 4.442 11.000", "Si 1.938 5.554 11.787", "Si 1.937 5.552 14.144", "Si -3.838 6.664 14.931", "Si -3.838 6.662 17.289", "Si -3.835 6.666 7.886", "Si 1.939 1.110 8.646", "Si 1.938 1.108 11.001", "Si 3.863 2.220 11.787", "Si 3.862 2.218 14.144", "Si -1.913 3.330 14.930", "Si -1.914 3.329 17.288", "Si 1.939 3.333 7.886", "Si 3.864 4.444 8.646", "Si 3.863 4.442 11.001", "Si -1.912 5.554 11.788", "Si -1.912 5.552 14.144", "Si 0.012 6.664 14.931", "Si 0.011 6.663 17.288", "Si 0.014 6.666 7.886", "Si 5.788 1.110 8.645", "Si 5.788 1.108 11.000", "Si 0.013 2.220 11.787", "Si 0.012 2.218 14.144", "Si 1.937 3.330 14.930", "Si 1.936 3.329 17.288", "H -1.911 3.333 6.391", "H -3.835 6.666 6.391", "H 1.939 3.333 6.391", "H 0.014 6.666 6.391", "Si 1.936 1.107 18.075", "Si 1.935 1.106 20.433", "Si 3.859 2.216 21.221", "Si 3.858 2.215 23.580", "Si -1.916 3.329 24.363", "Si -1.916 3.328 26.721", "Si 0.007 4.434 27.519", "Si 0.006 4.430 29.882", "Si 1.931 5.558 30.646", "Si 0.011 4.440 18.073", "Si 0.010 4.439 20.430", "Si 1.933 5.550 21.217", "Si 1.932 5.549 23.574", "Si -3.841 6.659 24.357", "Si -3.842 6.656 26.712", "Si 1.927 1.104 27.499", "Si 1.923 1.105 29.853", "Si 3.855 2.200 30.628", "Si 5.785 1.107 18.075", "Si 5.784 1.106 20.433", "Si 0.010 2.217 21.219", "Si 0.009 2.216 23.577", "Si 1.932 3.329 24.363", "Si 1.931 3.328 26.721", "Si 3.856 4.438 27.509", "Si 3.855 4.434 29.869", "Si -1.921 5.557 30.646", "Si 3.860 4.440 18.075", "Si 3.860 4.439 20.433", "Si -1.914 5.550 21.217", "Si -1.915 5.549 23.574", "Si 0.008 6.659 24.367", "Si 0.008 6.657 26.727", "Si 5.787 1.104 27.499", "Si 5.788 1.105 29.853", "Si 0.006 2.204 30.679", "Si 1.932 5.551 33.004", "Si 3.854 6.644 33.822", "Si 3.853 6.510 36.191", "Si 1.920 1.130 36.866", "Si 3.854 2.207 32.977", "Si -1.944 3.335 33.772", "Si -2.040 3.356 36.101", "Sn 0.006 4.294 37.297", "Si -1.924 5.551 33.004", "Si 0.004 6.655 33.796", "Si 0.003 6.649 36.160", "Si 5.785 1.130 36.866", "Si 0.005 2.217 33.051", "Si 1.952 3.335 33.773", "Si 2.052 3.354 36.102", "Si 3.855 4.306 37.278", "Ti 3.849 0.233 38.864", "Ti 1.929 0.991 41.352", "Ti 1.935 4.373 42.400", "Ti 3.851 3.537 39.900", "Si 0.008 5.862 41.335", "Si 1.919 2.035 39.041", "Si 1.922 5.360 39.873", "Si 3.857 2.551 42.324", "Ti 3.853 0.168 43.733", "Si 1.936 2.013 43.798", "Ti -0.002 0.181 38.854", "Ti 5.789 0.992 41.352", "Ti -1.909 4.372 42.400", "Ti 0.002 3.489 39.997", "Si 3.858 5.853 41.333", "Si 5.782 2.036 39.042", "Si -1.913 5.360 39.874", "Si 0.008 2.540 42.359", "Ti 0.004 0.166 43.734", "Si 5.776 2.012 43.798", "Ti 1.938 1.040 46.174", "Ti 1.938 4.380 47.305", "Ti 3.855 3.506 44.852", "Si 0.010 5.873 46.233", "Si 1.931 5.335 44.799", "Si 3.859 2.541 47.238", "Ti 3.853 0.166 48.612", "Ti 1.938 1.040 51.079", "Ti 1.931 4.351 52.160", "Ti 3.852 3.508 49.744", "Si 0.007 5.880 51.119", "Si 1.931 2.002 48.682", "Si 1.930 5.346 49.680", "Si 3.855 2.541 52.131", "Ti 3.848 0.161 53.492", "Ti 3.848 3.495 54.625", "Si 1.923 2.001 53.555", "Si 1.923 5.335 54.562", "Ti 5.788 1.041 46.174", "Ti -1.912 4.380 47.305", "Ti 0.005 3.504 44.859", "Si 3.860 5.872 46.232", "Si -1.917 5.335 44.799", "Si 0.010 2.540 47.240", "Ti 0.003 0.165 48.612", "Ti 5.787 1.040 51.079", "Ti -1.919 4.351 52.160", "Ti 0.003 3.508 49.744", "Si 3.856 5.880 51.119", "Si 5.780 2.002 48.682", "Si -1.919 5.346 49.680", "Si 0.006 2.541 52.131", "Ti -0.002 0.161 53.492", "Ti -0.002 3.495 54.625", "Si 5.773 2.001 53.555", "Si -1.926 5.335 54.562"]}, "run_times": ["r²SCAN relaxation in our DFT code, 12 runs (140 atoms): 144 to 202 s each on 16 vCPUs (AMD EPYC).", "search of the dopant's sites with the learned potential PET-MAD (140 atoms): 423 s on 16 vCPUs (Intel Xeon).", "r²SCAN single point in our DFT code, 21 runs (140 atoms): 71 to 537 s each on 16 vCPUs (AMD EPYC).", "HSE06 single point in our DFT code, 10 runs (140 atoms): 185 to 344 s each on 32 vCPUs (AMD EPYC).", "r²SCAN relaxation in our DFT code, 4 runs (560 atoms): 638 to 1,304 s each on 60 vCPUs (Intel Xeon).", "r²SCAN single point in our DFT code, 4 runs (560 atoms): 340 to 1,094 s each on 60 vCPUs (AMD EPYC, Intel Xeon).", "r²SCAN band edges of a bulk crystal in our DFT code, 2 runs (2 atoms): 5 s each on 16 vCPUs (AMD EPYC).", "HSE06 band edges of a bulk crystal in our DFT code (2 atoms): 7 s on 16 vCPUs (AMD EPYC)."]}